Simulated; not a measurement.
{"formula": "Sc2BiS", "space_group": "R-3m", "property": "electric field gradients and quadrupole couplings", "method": {"name": "r²SCAN", "program": "dft", "known_error": "In our tests on 74 crystals, 83 quadrupole couplings of various elements lay typically 10% from the measured ones, and within 25% four times in five, though small ones can be far off."}, "notes": ["The gradients are for atoms at rest. Vzz is the tensor's principal value of largest size. A coupling is the size of eQVzz/h, for the isotope's tabulated quadrupole moment Q (Stone, IAEA, INDC(NDS)-0833, 2021, and for Bi arXiv:2503.19488). The gradients are calculated with harder PAW data than usual, which can change the gradients at elements other than Bi by about a tenth.", "Spin–orbit coupling is left out, which can move the gradients at and beside Bi. In our tests it moved some heavy elements' by next to nothing, and Bi's in Bi₂Se₃ by over half."], "caution": "Some of these results are doubtful; see the notes after them.", "structure": {"cell": {"a": 3.901, "c": 19.978}, "sites": [["Sc", "6c", 0, 0, 0.2368], ["Bi", "3a", 0, 0, 0], ["S", "3b", 0, 0, 0.5]], "relaxed_in": "r²SCAN", "starting_structure": "a calculated one from the Alexandria database"}, "values": {"sites": {"Sc": {"Vzz_1e21_V_per_m2": -0.14, "asymmetry": 0.0, "isotope": "45Sc", "quadrupole_coupling_size_MHz": 0.755, "highest_NQR_line_MHz": 0.162}, "Bi": {"Vzz_1e21_V_per_m2": -9.85, "asymmetry": 0.0, "Vzz_axis": "along c", "isotope": "209Bi", "quadrupole_coupling_size_MHz": 100, "highest_NQR_line_MHz": 16.7}, "S": {"Vzz_1e21_V_per_m2": -1.89, "asymmetry": 0.0, "isotope": "33S", "quadrupole_coupling_size_MHz": 3.17, "highest_NQR_line_MHz": 1.59}}}, "ground_state": {"method": "r²SCAN", "program": "dft", "energy_above_hull_meV_per_atom": 94, "magnetic_order": "none"}, "notes_on_the_results": {"notes": ["By Löwdin's projections, Bi's p orbital along the axis of Vzz holds 1.38 electrons, and the two across it 1.30 each on average. These counts move charge from anions to cations, so they compare only between sites with like neighbours, and to about 0.03 electron. In our tests an imbalance of under 0.2 electron followed the gradient poorly.", "At Sc and S, a coarser mesh of k-points may change the gradient by up to a quarter, or by 0.04 × 10²¹ V/m² where it is small."]}, "run_times": {"this_property": ["r²SCAN single point with electric field gradients, 2 runs (4 atoms, 800 eV cutoff): 33 s (5,324 k-points) and 40 s (13,500 k-points) on 16 vCPUs.", "r²SCAN single point (4 atoms, 2,916 k-points): 17 s on 4 vCPUs (AMD EPYC).", "Together these used 21 vCPU-minutes."]}}